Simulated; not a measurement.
{"formula": "Y2W2C3", "space_group": "C2/m", "property": "optical response and colour of a metal", "method": {"name": "r²SCAN", "program": "dft", "known_error": "In our tests on 21 metals, its reflectance near 633 nm missed the measured one by 4 percentage points in the median, but by 19 to 28 in copper, TiN and AuAl₂, and in an earlier test by 38 in VN."}, "notes": ["The spectrum is that of independent particles, without local fields or spin–orbit coupling. The free electrons' damping isn't calculated, but taken as 0.1 eV. The transitions between bands are smeared by 0.1 eV, and their lifetimes, which would smooth peaks and dips, are left out.", "A reflectance is a flat surface's at normal incidence, and the colour is that of its mirror reflection in daylight. They and ε are means over polarisations. The film is free-standing and has that mean ε, and the sunlight is AM1.5G. The sphere is far smaller than the wavelength, and a value for a range is a mean over photon energy.", "The lowest plasmon is taken as the first energy at which ε₁ rises through zero with an ε₂ under 2, or under 5 if that zero is sharp. The strongest peak of energy loss can lie far higher. Over 8 eV ε₁ often grazes zero, so the plasmon can be many eV wide, and another zero could have counted. Its energy hasn't been tested against measurement."], "values": {"unscreened_plasma_energy_of_free_electrons_eV": 3.16, "least_unscreened_plasma_energy_over_polarisations_eV": 2.41, "polarisation_of_plasmon_and_onset": "in the direction in which the crystal conducts best", "lowest_plasmon_eV": 17.84, "interband_onset_eV": null, "reflectance_percent": {"450 nm": 35, "550 nm": 43, "633 nm": 50, "650 nm": 51}, "permittivity_at_633_nm": {"ε1": -1.6, "ε2": 14}, "interband_ε2": {"0.5 eV": 44, "0.75 eV": 37, "1 eV": 33, "1.25 eV": 30, "1.5 eV": 23, "2 eV": 13, "3 eV": 9.5, "5 eV": 9.0}, "plasmonic_quality_−ε1/ε2_at_633_nm": 0.12, "colour_CIELAB": {"L*": 72, "a*": 3, "b*": 9, "C*": 10}, "sunlight_absorbed_by_an_opaque_piece_percent": 48, "daylight_through_a_10_nm_film_percent": 37, "width_of_hyperbolic_range_eV": 0.0, "absorption_of_a_small_sphere_in_water_um2_per_um3": {"400 to 700 nm": 19, "700 to 1350 nm": 5.9}, "mean_interband_ε2_from_800_to_2500_nm": 33}, "structure": {"cell": {"a": 11.831, "b": 3.317, "c": 5.721, "beta": 112.91}, "sites": [["Y", "4i", 0.3902, 0, 0.1811], ["W", "4i", 0.1558, 0, 0.3253], ["C", "2a", 0, 0, 0], ["C", "4i", 0.25, 0, 0.733]], "relaxed_in": "r²SCAN", "starting_structure": "a calculated one from the Open Quantum Materials Database"}, "ground_state": {"method": "r²SCAN", "program": "dft", "energy_above_hull_meV_per_atom": 0, "magnetic_order": "none"}, "notes_on_the_results": {"notes": ["The free electrons' plasma energy is 3.16 eV (3.6 at 41° from a, 3.3 along b and 2.4 at 18° from c). The plasmon is given for light polarised in the direction in which the crystal conducts best. That polarisation's ε₁ first rises through zero at 3.09 eV, but with an ε₂ of 8.9 that is too damped to count as a plasmon. The lowest zero that is sharp, or has little loss, is the plasmon at 17.84 eV.", "For light polarised in the direction in which the crystal conducts best, the ε₂ of the transitions between bands is already over 1 at 0.3 eV, the lowest energy that is looked at, so no onset is given. A clear window, in which it stays under 1 just above the plasmon, is looked for only where the plasmon lies under 5 eV.", "At 633 nm, by axis, ε is −5.9 + 15i at 36° from c, −0.25 + 14i along b and 1.3 + 12i at 13° from a. Depending on the polarisation, the reflectance runs from 44 to 58%, a contrast of 14 points.", "The absorption of a small sphere of it in water has no strong, clear peak between 0.5 and 5 eV, but rises to 43 μm² per μm³ by 5 eV. The sphere's plasmon needs ε₁ near −3.5 and a small ε₂.", "From 5.65 eV to 8 eV, the highest that is looked at, ε₁ is negative for one polarisation and positive for another, and that is the widest of several such stretches. But to count as hyperbolic it has to be larger in size than ε₂ in both, and no such range is 0.05 eV wide. Within that stretch it comes nearest at 6.34 eV, where ε is −2.6 + 7.2i along b and 2.9 + 7.9i at 7° from c."]}, "run_times": {"this_property": ["r²SCAN single point with independent-particle optics (7 atoms, 648 k-points, 53 empty bands): 29 min on 4 vCPUs (AMD EPYC)."]}}